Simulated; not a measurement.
{"formula": "(NH4)2PtI6", "space_group": "Fm-3m", "property": "refractive index and optical absorption", "method": {"name": "r²SCAN+rVV10 by independent particles, moved to HSE06's gap, without excitons, local fields, phonons or spin–orbit coupling", "program": "dft", "known_error": "In our tests on three crystals of molecules or rare-gas atoms the refractive index was 6 to 9% too high, partly because their relaxed cells are denser than the measured ones."}, "notes": ["The onsets rest on HSE06's gap, which is too narrow in such crystals, and leave out excitons, which lower a real edge and so take back much of that error, or reverse it. In our two tests, that gap lay 0.3 and 0.4 eV above the measured edge of absorption."], "caution": "Some of these results are doubtful; see the notes after them.", "values": {"refractive_index_at_long_wavelengths": 2.48, "electronic_permittivity": 6.13, "refractive_index_at_589_nm": 3.21, "abbe_number": null, "onset_of_direct_absorption_at_1_per_μm_eV": 1.65, "onset_above_band_gap_eV": 0.73, "onset_of_direct_absorption_at_10_per_μm_eV": 2.03, "direct_absorption_at_589_nm_per_μm": 12, "efficiency_of_an_ideal_solar_cell_0.5_μm_thick_by_direct_absorption_percent": 13.8}, "structure": {"cell": {"a": 11.109}, "sites": [["N", "8c", 0.25, 0.25, 0.25], ["H", "32f", 0.3034, 0.3034, 0.3034], ["Pt", "4a", 0, 0, 0], ["I", "24e", 0.2415, 0, 0]], "relaxed_in": "r²SCAN+rVV10", "starting_structure": "a calculated one, made by putting other elements into a structure from the Materials Project or the Crystallography Open Database and relaxing it with the learned potential PET-OMat"}, "ground_state": {"method": "r²SCAN+rVV10", "program": "dft", "energy_above_hull_meV_per_atom": 0, "magnetic_order": "none"}, "notes_on_the_results": {"notes": ["Every transition is moved up by 0.56 eV, which makes the least direct gap 0.94 eV, as in HSE06. The band gap in HSE06 is 0.92 eV, and without phonons nothing is absorbed between the two.", "The transition across r²SCAN+rVV10's least direct gap, at X, is forbidden or nearly so: its Kane energy 2|p|²/m is under 0.01 eV. The first transition at that point whose mean Kane energy is 1 eV or more lies 0.71 eV higher.", "Direct absorption that is under 1 per μm, but can still matter in a thick piece, begins at the least direct gap of 0.94 eV.", "Up to 8 eV, the mean ε₂, smoothed by 0.1 eV, has peaks of 7.6 at 2.5 eV, 3.9 at 4.2 eV, 2.4 at 5.4 eV and 10 at 7.7 eV.", "Light of 589 nm lies above the direct gap, so the index there is the real part of a complex one, which we haven't tested and which can change fast with the wavelength. The index doesn't rise from 656 nm to 486, where it is 3.03 and 2.47, so it has no Abbe number.", "Sunlight (AM1.5G) offers 52.1 mA/cm² above the band gap of 0.92 eV, of which a film 500 nm thick on a mirror, with no reflection at its front, absorbs 24.5. With only the radiative loss of a perfect absorber with that gap, a film's efficiency would be 13.8%. That is as uncertain as the absorption near the edge.", "The shift exceeds the gap that it corrects, so the strength of the absorption near the edge is uncertain. If p, d or f levels of Pt and I form a band edge, spin–orbit coupling mixes them, which can brighten a weak or forbidden transition, though not one that parity forbids.", "Spin–orbit coupling, which is left out, widens the least direct gap by 0.05 eV, and may move the onsets by as much.", "The remaining notes are on the crystal's structure and ground state.", "In r²SCAN+rVV10, a gap as narrow as this crystal's is often half the real one, or less."]}, "run_times": {"this_property": ["HSE06 single point, 2 runs (17 atoms, 4×4×4 k-mesh): 31 to 34 s each on 16 vCPUs (Intel Xeon).", "r²SCAN+rVV10 single point with independent-particle optics (17 atoms, 5×5×5 k-mesh, 140 bands, k·p interpolation between the k-points): 52 s on 4 vCPUs (Intel Xeon).", "r²SCAN+rVV10 single point with independent-particle optics (17 atoms, 5×5×5 k-mesh, 1 k-point for the optics, 26 empty bands): 31 s on 4 vCPUs (Intel Xeon).", "Together these used 23 vCPU-minutes."]}}